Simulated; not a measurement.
{"formula": "K3Cu2NiBr9", "space_group": "C2/m", "property": "Bader charges", "method": {"name": "r²SCAN+U+rVV10 (U = 3 eV on Cu and 2.4 eV on Ni), with Bader's analysis of the density", "program": "our DFT code", "known_error": "In our tests on over 100 crystals, our DFT code's and VASP's mean charges of an element differed by 0.01 e in the median, and by about 0.3 e at most, in perchlorates, where our DFT code's match a calculation with all the electrons."}, "notes": ["Sites are numbered by element in the order of the structure's list, and are given only where an element's atoms differ by 0.05 e or more.", "A Bader charge is not an oxidation state: in a salt it's usually smaller, and in an alloy it also counts how the atoms share the space.", "Our own script averages the atoms' charges, and gives any maximum of the density on a bond between two like atoms of a non-metal or metalloid to those atoms.", "The remaining notes are on the crystal's structure and ground state.", "In our tests on five chlorides and bromides, the gap in r²SCAN with a U was up to 1.5 eV too narrow.", "r²SCAN+U+rVV10 can choose the wrong magnetic order, or give one to a crystal that really has none.", "Where Cu is beyond divalent, the gap and the moments can be false: r²SCAN with a U gave both to LaCuO₃, whose films are paramagnetic metals (Wang et al., arXiv:2504.07369, 2025).", "With a U, an order of the d orbitals can distort a crystal far more than it really does."], "caution": "The crystal's structure or ground state is in some doubt; see the notes after the results.", "structure": {"cell": {"a": 13.074, "b": 7.009, "c": 8.842, "beta": 94.06}, "sites": [["K", "2a", 0, 0, 0], ["K", "4i", 0.3378, 0, 0.6779], ["Cu", "4i", 0.3408, 0, 0.1618], ["Ni", "2c", 0, 0, 0.5], ["Br", "2b", 0, 0.5, 0], ["Br", "4e", 0.25, 0.25, 0], ["Br", "4i", 0.1302, 0, 0.3183], ["Br", "8j", 0.1112, 0.257, 0.6471]], "relaxed_in": "r²SCAN+U+rVV10 (U = 3 eV on Cu and 2.4 eV on Ni)", "starting_structure": "a calculated one from the Alexandria database"}, "values": {"mean_charges_e": {"K": 0.87, "Cu": 0.77, "Ni": 0.99, "Br": -0.57}, "charges_of_unlike_sites_e": {"Br1": -0.68, "Br2": -0.54, "Br3": -0.6, "Br4": -0.55}, "mean_basin_volumes_Å3": {"K": 22.1, "Cu": 12.1, "Ni": 11.1, "Br": 33.6}}, "ground_state": {"method": "r²SCAN+U+rVV10", "program": "our DFT code", "energy_above_hull_meV_per_atom": 61, "magnetic_order": "antiferromagnetic", "kind_of_order_is_decided_in_this_method": false}, "notes_on_the_results": {"notes": ["The remaining notes are on the crystal's structure and ground state.", "The crystal's relaxation began in space group P-3m1 with 15 atoms in the primitive cell, and didn't keep that symmetry.", "The magnetic order is undecided, since the orders that were compared may have ended in different structures or states.", "Against the structure on which the magnetic orders were first compared, the lowest one's relaxation strains the crystal by up to 6.6% and shifts atoms by up to 0.46 Å."]}, "run_times": {"this_property": ["Our DFT code, r²SCAN+U+rVV10 single point with Bader charges (60 atoms, 96 k-points, spin-polarised): 8.7 min on 32 vCPUs (Intel Xeon)."]}}